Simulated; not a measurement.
{"formula": "C18H20MnN4O6S2", "space_group": "P-1", "property": "band gap", "method": {"name": "HSE06, without phonons or spin–orbit coupling", "program": "dft", "known_error": "In our tests on eight chalcogenides of divalent manganese, HSE06 missed the measured gap by 0.3 eV on average, and was about 1 eV too narrow in the one oxide."}, "notes": ["The least direct gap is taken within one spin.", "Coordinates of k are in the reciprocal axes of the conventional cell.", "The remaining notes are on the crystal's structure and ground state.", "r²SCAN+rVV10 can choose the wrong magnetic order, or give one to a crystal that really has none."], "caution": "The crystal's structure or ground state is in some doubt; see the notes after the results.", "structure": {"cell": {"a": 5.318, "b": 10.135, "c": 10.454, "alpha": 106.54, "beta": 101.18, "gamma": 103.14}, "sites": [["N", "2i", 0.0267, 0.2981, 0.7087], ["N", "2i", 0.3002, 0.0496, 0.1994], ["H", "2i", 0.0927, 0.8916, 0.5602], ["H", "2i", 0.1281, 0.6406, 0.7267], ["H", "2i", 0.1608, 0.1286, 0.737], ["H", "2i", 0.2068, 0.8163, 0.1988], ["H", "2i", 0.2574, 0.9807, 0.4626], ["H", "2i", 0.2497, 0.4194, 0.6172], ["H", "2i", 0.3184, 0.219, 0.6372], ["H", "2i", 0.3645, 0.6053, 0.0893], ["H", "2i", 0.4056, 0.1763, 0.9705], ["H", "2i", 0.4655, 0.0305, 0.8895], ["Mn", "1a", 0, 0, 0], ["C", "2i", 0.0441, 0.541, 0.7429], ["C", "2i", 0.0614, 0.9388, 0.4785], ["C", "2i", 0.1268, 0.4661, 0.1726], ["C", "2i", 0.1269, 0.1749, 0.6551], ["C", "2i", 0.1157, 0.4208, 0.6831], ["C", "2i", 0.1467, 0.7132, 0.2136], ["C", "2i", 0.1813, 0.3314, 0.0928], ["C", "2i", 0.2299, 0.5968, 0.1544], ["C", "2i", 0.3846, 0.1576, 0.2972], ["O", "2i", -0.0039, 0.2158, 0.0659], ["O", "2i", 0.3261, 0.0724, 0.9145], ["O", "2i", 0.3928, 0.3448, 0.056], ["S", "2i", 0.5006, 0.6938, 0.5713]], "relaxed_in": "r²SCAN+rVV10", "starting_structure": "a measured one from the Crystallography Open Database"}, "values": {"band_gap_eV": 2.24, "gap_type": "between opposite spins", "valence_top_at": "zone-boundary point k = (−0.5, 0.5, 0.5)", "conduction_bottom_at": "zone-boundary point k = (−0.5, 0.5, 0.5)", "least_direct_gap_eV": 2.28, "least_direct_gap_at": "zone-boundary point k = (−0.5, 0.5, 0.5)"}, "ground_state": {"method": "r²SCAN+rVV10", "program": "dft", "energy_above_hull_meV_per_atom": 191, "band_gap_eV": 0.88, "magnetic_order": "ferromagnetic", "kind_of_order_is_decided_in_this_method": false}, "notes_on_the_results": {"notes": ["The valence top is in the majority spin, and the conduction bottom in the other.", "The remaining notes are on the crystal's structure and ground state.", "Its volume ends 7% smaller than in the measured structure from which it began. The calculation leaves out thermal and zero-point expansion.", "The magnetic order is undecided, since the lowest states are too close to rank with confidence.", "The gap depends on the order: in r²SCAN+rVV10 and on the same k-points, another state, with opposed spins and no net moment, has a gap that is 0.06 eV wider."]}, "run_times": {"this_property": ["HSE06 single point with band energies (51 atoms, 16 k-points, bands at 5 k-points, spin-polarised): 63 s on 32 vCPUs (AMD EPYC)."]}}